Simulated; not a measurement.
{"formula": "CaMg2Pt", "space_group": "Pnma", "property": "surface energy and work function", "of": {"face": "(0 1 1)", "termination": "CaMg, with Pt at 0.95 Å beneath it as cut"}, "method": {"name": "r²SCAN on a slab", "program": "dft", "known_error": "In our r²SCAN tests, work functions were 0.2 eV too low on average and up to 0.7 (37 faces of 16 crystals), and five elements' mean surface energies within 21% of measurement; compounds' are untested."}, "notes": ["The surface stress is rough: in our test on one face of a metal, it went from 0.8 to 1.9 N/m with the mesh and the thickness.", "The cut breaks 20.7 Ca–Mg (3.36 to 3.42 Å), 7.8 Mg–Mg (3.01 to 3.27 Å), 5.2 Ca–Pt (3.19 Å) and 5.2 Mg–Pt (2.75 Å) bonds per nm², for the two new faces together.", "The slab is bare and stoichiometric. A learned potential (PET-OMat) chose its cut and starting positions, from which r²SCAN relaxed it. A reconstruction may have been missed, and no other thickness was tried.", "The values leave out spin–orbit coupling."], "structure": {"cell": {"a": 7.917, "b": 7.94, "c": 5.665}, "sites": [["Ca", "4c", 0.0329, 0.25, 0.0964], ["Mg", "8d", 0.165, 0.0576, 0.6036], ["Pt", "4c", 0.3737, 0.25, 0.8871]], "relaxed_in": "r²SCAN", "starting_structure": "a calculated one from the Materials Cloud three-dimensional crystals database, as copied in the data set Massive Atomic Diversity", "slab": {"atoms": 48, "thickness_A": 13.8, "surface_cell": {"a": 7.92, "b": 9.75, "gamma": 90.0}}}, "values": {"surface_energy_J_per_m2": 0.82, "work_function_eV": 2.75, "tensile_surface_stress_averaged_over_directions_N_per_m": 0.3, "outer_atoms_move_out_from_slab_middle_A": {"Mg": -0.14, "Ca": -0.03}}, "ground_state": {"method": "r²SCAN", "program": "dft", "energy_above_hull_meV_per_atom": 0, "magnetic_order": "none"}, "run_times": {"this_property": ["The learned potential PET-OMat, first guess at the structure, which DFT may not use (16 atoms): 10 s on 4 vCPUs (AMD EPYC).", "The learned potential PET-OMat, screening and relaxations of candidate slabs, 3 runs (at most 112 atoms): from 58 s (1 face) to 3.3 min (13 faces) on 16 vCPUs (AMD EPYC), summing to 5.3 min.", "r²SCAN relaxation in a fixed cell, 4 runs (cell with vacuum, 4 steps): from 48 s to 87 s (both of those: 32 atoms, 35 k-points) on 16 vCPUs (Intel Xeon), summing to 4.6 min.", "r²SCAN single point, 7 runs: from 13 s (16 atoms, 630 k-points) to 93 s (48 atoms, 42 k-points, cell with vacuum) on 16 vCPUs, summing to 6.8 min.", "Together these used 4.5 vCPU-hours.", "These runs were for 4 cuts of its faces together."]}}